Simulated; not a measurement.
{"formula": "Na3VO3S", "space_group": "R3c", "property": "phonon spectrum", "method": {"name": "harmonic phonons by finite displacements in r²SCAN", "program": "The DFT code for the forces and phonopy 4.13 for the interpolation, with our own scripts for the force constants and sums", "known_error": "In our tests of r²SCAN on insulators without moments, the highest optical frequency at Γ, without any longitudinal shift, was typically 1.3% from the measured one (91 crystals) and the entropy at 298 K 1.2% (62), with nine in ten within about 6 and 4%, but one soft polar mode was 30% too low."}, "notes": ["The force constants are from frozen waves at 4 distinct wavevectors, on a superlattice that is at least 12 Å across.", "The LO–TO splitting is from Born charges and ε∞ found by perturbation theory with r²SCAN.", "The optical frequencies at Γ are without the shift of the longitudinal modes.", "The sums over the modes are given whether or not the crystal survives to each temperature, and leave out anharmonicity and thermal expansion.", "An instability between the calculated wavevectors could be missed, as could a weak one to a uniform strain.", "The Debye temperature is that of a Debye spectrum with the same mean frequency, and can lie far from the usual one, which rests on the sound waves.", "The dispersion's lines are in the reciprocal axes of the conventional cell, and run from Γ up to the wave that doubles the primitive cell. A point with * is interpolated, which is least sure for the lowest branches, and can make a real mode imaginary. At ζ = 0 the longitudinal modes have their shift for that direction.", "Wavevectors q are in the reciprocal axes of the conventional cell.", "The remaining notes are on the crystal's structure and ground state.", "In a chromate or an alkali metal's vanadate, the gap in r²SCAN can be too wide, as four were by 15 to 23% in our tests."], "values": {"has_imaginary_modes": false, "highest_frequency_cm-1": 914, "optical_frequencies_at_gamma_cm-1": [89, 97, 101, 101, 115, 115, 128, 148, 148, 154, 156, 156, 161, 161, 163, 172, 172, 181, 200, 200, 208, 208, 208, 214, 223, 231, 231, 306, 306, 310, 310, 343, 356, 364, 364, 371, 371, 452, 472, 847, 851, 851, 857, 885, 885], "highest_longitudinal_frequency_at_gamma_cm-1": 914, "frequencies_at_zone_boundary_cm-1": {"q = (1/2, 0, 1/2)": [52, 52, 74, 74, 103, 103, 110, 110, 118, 118, 141, 141, 149, 149, 158, 158, 168, 168, 176, 176, 190, 190, 196, 196, 214, 214, 226, 226, 239, 239, 308, 308, 316, 316, 348, 348, 364, 364, 371, 371, 469, 469, 852, 852, 871, 871, 891, 891], "q = (0, 1/2, 1)": [54, 67, 84, 89, 98, 112, 117, 119, 126, 128, 130, 139, 142, 153, 157, 160, 162, 172, 178, 179, 181, 191, 195, 196, 204, 218, 220, 222, 231, 235, 307, 310, 311, 316, 345, 357, 361, 364, 374, 382, 455, 479, 851, 854, 859, 867, 888, 897], "q = (0, 0, 3/2)": [103, 103, 103, 103, 107, 107, 126, 126, 126, 126, 130, 130, 149, 149, 149, 149, 154, 154, 177, 177, 177, 177, 197, 197, 214, 214, 214, 214, 238, 238, 312, 312, 312, 312, 351, 351, 365, 365, 365, 365, 472, 472, 866, 866, 871, 871, 871, 871]}, "dispersion_cm-1": {"(ζ, 0, 0)": {"ζ = 0": [0, 0, 0, 89, 97, 101, 101, 115, 116, 128, 148, 148, 154, 156, 157, 161, 163, 164, 171, 181, 184, 200, 203, 208, 208, 214, 223, 224, 231, 267, 306, 307, 310, 311, 343, 356, 364, 364, 371, 371, 452, 472, 847, 851, 857, 885, 885, 914], "ζ = 3/4*": [74, 76, 87, 93, 107, 107, 116, 117, 125, 126, 132, 133, 141, 153, 153, 158, 163, 164, 176, 179, 184, 187, 190, 199, 211, 216, 219, 223, 234, 243, 308, 309, 312, 312, 346, 358, 361, 368, 369, 373, 455, 482, 854, 858, 865, 876, 880, 886], "ζ = 3/2": [54, 67, 84, 89, 98, 112, 117, 119, 126, 128, 130, 139, 142, 153, 157, 160, 162, 172, 178, 179, 181, 191, 195, 196, 204, 218, 220, 222, 231, 235, 307, 310, 311, 316, 345, 357, 361, 364, 374, 382, 455, 479, 851, 854, 859, 867, 888, 897]}, "(ζ, ζ, 0)": {"ζ = 0": [0, 0, 0, 89, 97, 101, 101, 115, 116, 128, 148, 148, 154, 156, 157, 161, 163, 164, 171, 181, 184, 200, 203, 208, 208, 214, 223, 224, 231, 267, 306, 307, 310, 311, 343, 356, 364, 364, 371, 371, 452, 472, 847, 851, 857, 885, 885, 914], "ζ = 1/3*": [41, 73, 83, 87, 95, 101, 112, 116, 123, 130, 131, 137, 141, 149, 154, 163, 166, 171, 176, 178, 187, 189, 193, 201, 210, 214, 221, 225, 234, 248, 307, 310, 312, 315, 343, 355, 360, 365, 372, 380, 454, 478, 850, 853, 862, 872, 891, 896], "ζ = 1/2": [54, 67, 84, 89, 98, 112, 117, 119, 126, 128, 130, 139, 142, 153, 157, 160, 162, 172, 178, 179, 181, 191, 195, 196, 204, 218, 220, 222, 231, 235, 307, 310, 311, 316, 345, 357, 361, 364, 374, 382, 455, 479, 851, 854, 859, 867, 888, 897]}, "(0, 0, ζ)": {"ζ = 0": [0, 0, 0, 89, 98, 101, 101, 115, 115, 136, 148, 148, 154, 156, 156, 161, 161, 164, 171, 171, 181, 200, 200, 208, 208, 208, 223, 231, 231, 236, 306, 306, 310, 310, 343, 358, 364, 364, 371, 371, 472, 495, 851, 851, 857, 879, 885, 885], "ζ = 3/4*": [58, 58, 87, 90, 108, 108, 114, 120, 120, 133, 133, 140, 143, 143, 145, 162, 162, 170, 174, 177, 177, 191, 191, 208, 208, 215, 227, 227, 231, 238, 307, 307, 311, 311, 351, 360, 364, 364, 367, 367, 458, 490, 861, 862, 862, 877, 877, 877], "ζ = 3/2": [103, 103, 103, 103, 107, 107, 126, 126, 126, 126, 130, 130, 149, 149, 149, 149, 154, 154, 177, 177, 177, 177, 197, 197, 214, 214, 214, 214, 238, 238, 312, 312, 312, 312, 351, 351, 365, 365, 365, 365, 472, 472, 866, 866, 871, 871, 871, 871]}}, "density_of_states": {"bin_width_cm-1": 50, "percent_of_modes": [1, 9, 18, 21, 13, 0, 10, 10, 0, 4, 0, 0, 0, 0, 0, 0, 1, 12, 0]}, "mean_frequency_cm-1": 296, "mean_frequency_by_element_cm-1": {"Na": 173, "V": 395, "O": 413, "S": 216}, "debye_temperature_of_the_mean_frequency_K": 568, "widest_gap_cm-1": 352, "branch_groups": [{"branches": 30, "range_cm-1": [0, 267], "kinetic_energy_percent": {"Na": 58, "O": 18, "S": 14}}, {"branches": 4, "range_cm-1": [306, 317], "kinetic_energy_percent": {"O": 73}}, {"branches": 6, "range_cm-1": [342, 382], "kinetic_energy_percent": {"O": 78, "S": 11}}, {"branches": 2, "range_cm-1": [452, 495], "kinetic_energy_percent": {"V": 44, "S": 36, "O": 19}}, {"branches": 6, "range_cm-1": [847, 914], "kinetic_energy_percent": {"O": 74, "V": 25}}], "zero_point_energy_meV_per_atom": 55.1, "vibrational_free_energy_meV_per_atom": {"50 K": 55, "100 K": 52, "200 K": 39, "298 K": 17, "600 K": -89, "1000 K": -286}, "vibrational_entropy_J_per_K_mol_atoms": {"50 K": 2.0, "100 K": 7.4, "200 K": 17.7, "298 K": 25.4, "600 K": 40.9, "1000 K": 53.1}, "isochoric_heat_capacity_J_per_K_mol_atoms": {"50 K": 4.6, "100 K": 11.4, "200 K": 17.8, "298 K": 20.5, "600 K": 23.4, "1000 K": 24.4}, "isochoric_specific_heat_at_298_K_J_per_g_K": 0.821, "mean_on_site_force_constant_N_per_m": {"Na": 45, "V": 752, "O": 235, "S": 118}, "rms_displacement_along_one_axis_at_298_K_Å": {"Na": 0.137, "V": 0.102, "O": 0.128, "S": 0.123}, "rms_displacement_along_one_axis_at_0_K_Å": {"Na": 0.07, "V": 0.044, "O": 0.067, "S": 0.059}, "rms_displacement_by_axis_at_298_K_Å": {"Na": {"c": 0.128, "perpendicular to c": 0.141}, "V": {"c": 0.099, "perpendicular to c": 0.103}, "O": {"c": 0.116, "perpendicular to c": 0.133}, "S": {"c": 0.102, "perpendicular to c": 0.132}}}, "structure": {"cell": {"a": 8.51, "c": 12.164}, "sites": [["Na", "18b", -0.0003, 0.309, 0], ["V", "6a", 0, 0, 0.2176], ["O", "18b", 0.0002, 0.1888, 0.1742], ["S", "6a", 0, 0, 0.4009]], "relaxed_in": "r²SCAN", "starting_structure": "a calculated one from the Materials Project"}, "ground_state": {"method": "r²SCAN", "program": "dft", "energy_above_hull_meV_per_atom": 0, "magnetic_order": "none"}, "notes_on_the_results": {"notes": ["The zone's boundary is listed only where a wave doubles the cell. The softest mode there has 33% of its kinetic energy on Na, 26% on V, 23% on O and 17% on S."]}, "run_times": {"this_property": ["r²SCAN single point (16 atoms, 128 k-points): 18 s on 4 vCPUs (AMD EPYC).", "r²SCAN single point, 72 runs: from 7 s (16 atoms, 128 k-points) to 29 s (32 atoms, 64 k-points) on 16 vCPUs (AMD EPYC), summing to 26 min.", "r²SCAN DFPT permittivity and Born charges with their ground state (16 atoms, 50 k-points, further k-points of its own for the field's response): 11 s on 16 vCPUs (AMD EPYC).", "phonopy, phonon spectrum and thermal properties from given force constants (16 atoms): 5 s on 4 vCPUs (Intel Xeon).", "phonopy, phonon density of states from given force constants (16 atoms): 2 s on 4 vCPUs (Intel Xeon).", "phonopy, phonon dispersion from given force constants (16 atoms): 3 s on 4 vCPUs (Intel Xeon).", "Together these used 7.0 vCPU-hours."]}}